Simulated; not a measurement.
{"material": "amorphous Al₀.₇Sc₀.₃O₁.₅ on monolayer MoTe₂", "family": "amorphous insulators on monolayer channels", "design": {"channel": "MoTe2", "host": "Al", "guest": "Sc", "share": 0.3, "nitrogen": 0}, "what": "one periodic stack of amorphous Al₀.₇Sc₀.₃O₁.₅ and monolayer MoTe₂, with two interfaces", "formula": "Al45Mo12Sc19H8O100Te24", "method": "A stack is periodic, with one perfect trigonal prismatic sheet of 12 formula units between the two faces of a film of the insulator. The film was melted and quenched alone by the learned potential PET-MAD, with every mass set to 25 u, and four hydrogens on each face, which extra anions balance (two H₂O in an oxide). Restraints kept it within 21 Å, the anions apart, and each hydrogen on an anion near its face. That potential, with D3's dispersion, laid the sheet on the film and set the stack's height. Then r²SCAN+rVV10 relaxed its atoms for up to about eight steps at Γ, and r²SCAN at one other k-point lined up the sheet and the film's middle by the potentials at their atoms. The insulator's edges are medians over 6 cells of the glass alone, which PET-MAD quenched and r²SCAN relaxed. They are from PBE0 with 1/ε∞ of exact exchange, in one snapshot of PET-MAD's zero-point and 300 K vibrations. The sheet is cut from the 2H crystal, as r²SCAN+rVV10 relaxes that. Its edges are the free sheet's in HSE06, each moved as spin–orbit coupling moves r²SCAN's. The code is our DFT code, but for the crystal, the spin–orbit shifts and the glass's ε∞, which are VASP's.", "check_against_measurements": {"summary": "This method failed its check, against 20 barriers for holes by photoemission on MoS₂ and WS₂ of one or more layers. A change of insulator was 1.31 eV off (root mean square), where 0.5 was allowed and predicting no change gives 1.28. The values were 1.0 eV off, and the worst, one each of TiO₂ and ZnO, 2.5 eV. Three changes of channel on silica were 0.95 eV off, against 0.57. Six conduction edges by internal photoemission were from 0.4 eV too low to 1.4 eV too high. These figures are from before hydrogen was tethered to the anions in the melt. The channel's gap, which the barrier for electrons subtracts, is unchecked, as are the density, the permittivity and the bonds.", "properties": {}}, "caveats": ["The barriers rest on the dipoles of the film's faces, which the potential and the assumed amount of hydrogen set, and the standard errors leave that out. The potential feels no long-range field, and nothing keeps a film unpolarised. So a stack's barriers are for the film's middle, between faces whose own can differ by 2 eV. An insulator that is grown on a sheet may meet it quite differently, and its screening of the sheet's gap isn't included.", "A stack has a gap if r²SCAN gives it over 0.3 eV at its one k-point. The others are averaged in, and the mean is unsound if they are the majority.", "By our own rule, a cell is partly crystallised if its cations' strongest Bragg peak is over half a perfect crystal's. Glassy ones have 0.15 to 0.4 of it, and some lie between.", "The hybrid's gaps of these glasses can miss those of real films by about 2 eV either way. Silica's is 9.9 eV against a measured 8.9 (Afanas'ev and Stesmans, 2000).", "The quick quench leaves defects in some films, such as molecules of water, or silicon with under four anions."], "this_stack": {"electron_barrier_ev": 0.913, "hole_barrier_ev": 4.492, "r2scan_gap_at_one_k_point_ev": 1.316}, "mean_of_all_stacks": {"electron_barrier_ev": 1.855, "hole_barrier_ev": 3.55, "percent_with_a_gap": 100.0}, "partly_crystallised": false, "strongest_bragg_peak_of_the_cations": 0.215, "closest_pair_across_without_hydrogen": {"atoms": "Te–O", "angstrom": 3.12}, "hydrogens_on_no_anion": 0, "quench_ps": 13.8, "structure_from_learned_potential": {"lattice_angstrom": [[12.271, 0.0, 0.0], [-6.135, 10.627, 0.0], [0.0, 0.0, 26.844]], "sites_fractional": [["Mo", 0.1529, 0.6547, 0.0684], ["Te", 0.8194, 0.3216, 0.0021], ["Te", 0.8215, 0.3222, 0.1366], ["Mo", 0.3209, 0.9893, 0.0691], ["Te", 0.9864, 0.6553, 0.0018], ["Te", 0.9873, 0.6559, 0.1355], ["Mo", 0.1539, 0.1565, 0.0689], ["Te", 0.8211, 0.8228, 0.0018], ["Te", 0.8206, 0.8228, 0.1355], ["Mo", 0.3199, 0.4898, 0.0691], ["Te", 0.9875, 0.1554, 0.0017], ["Te", 0.9869, 0.1558, 0.1356], ["Mo", 0.488, 0.8231, 0.0686], ["Te", 0.1538, 0.4886, 0.0017], ["Te", 0.1513, 0.4876, 0.1353], ["Mo", 0.4869, 0.3225, 0.0695], ["Te", 0.1547, 0.9899, 0.002], ["Te", 0.1537, 0.9896, 0.1357], ["Mo", 0.6549, 0.6563, 0.0685], ["Te", 0.3206, 0.3235, 0.0027], ["Te", 0.3199, 0.3233, 0.136], ["Mo", 0.8204, 0.9892, 0.0687], ["Te", 0.4869, 0.6553, 0.0018], ["Te", 0.489, 0.6568, 0.1351], ["Mo", 0.6544, 0.1554, 0.0697], ["Te", 0.32, 0.8225, 0.0018], ["Te", 0.3196, 0.8203, 0.1345], ["Mo", 0.8206, 0.4886, 0.0691], ["Te", 0.4877, 0.1554, 0.003], ["Te", 0.4877, 0.1556, 0.1365], ["Mo", 0.9875, 0.823, 0.0687], ["Te", 0.6532, 0.4878, 0.0022], ["Te", 0.6545, 0.49, 0.1357], ["Mo", 0.9862, 0.3215, 0.0685], ["Te", 0.6538, 0.9898, 0.0018], ["Te", 0.6544, 0.9885, 0.1365], ["O", 0.5294, 0.9474, 0.3387], ["Al", 0.9239, 0.2301, 0.7573], ["Sc", 0.2074, 0.0557, 0.7895], ["O", 0.1563, 0.1705, 0.4872], ["O", 0.4862, 0.3145, 0.3986], ["O", 0.7674, 0.8126, 0.4891], ["Al", 0.1361, 0.5219, 0.7983], ["Sc", 0.6701, 0.6787, 0.7798], ["Al", 0.1655, 0.5123, 0.4975], ["O", 0.4816, 0.1591, 0.3055], ["O", 0.6468, 0.0053, 0.6418], ["O", 0.0607, 0.2142, 0.3811], ["Al", 0.5057, 0.2698, 0.6638], ["Sc", 0.9814, 0.6782, 0.6684], ["Al", 0.1166, 0.0314, 0.5216], ["O", 0.3186, 0.6397, 0.2237], ["O", 0.3742, 0.2105, 0.8125], ["O", 0.8662, 0.254, 0.4147], ["Sc", 0.5952, 0.5073, 0.3963], ["Al", 0.1041, 0.7542, 0.4767], ["O", 0.475, 0.08, 0.4049], ["Sc", 0.2841, 0.9927, 0.4345], ["O", 0.5958, 0.9236, 0.4444], ["O", 0.0417, 0.2449, 0.7141], ["O", 0.8867, 0.0295, 0.6496], ["O", 0.5521, 0.7669, 0.8114], ["O", 0.1781, 0.5155, 0.3678], ["Al", 0.4012, 0.7388, 0.8279], ["Al", 0.1484, 0.2838, 0.8228], ["Al", 0.7072, 0.6544, 0.5031], ["Al", 0.1678, 0.6997, 0.5855], ["O", 0.3679, 0.765, 0.4066], ["O", 0.1067, 0.3822, 0.4563], ["O", 0.5447, 0.6191, 0.645], ["O", 0.8069, 0.2188, 0.715], ["O", 0.6738, 0.0827, 0.2692], ["O", 0.4389, 0.963, 0.6798], ["O", 0.1534, 0.6283, 0.4572], ["O", 0.6875, 0.8412, 0.3539], ["O", 0.1063, 0.6431, 0.8061], ["O", 0.6003, 0.8204, 0.2695], ["O", 0.1497, 0.738, 0.7105], ["O", 0.9311, 0.1853, 0.5085], ["Al", 0.1437, 0.3708, 0.3931], ["Sc", 0.5808, 0.2418, 0.4596], ["Al", 0.1912, 0.7972, 0.7789], ["Al", 0.6742, 0.9544, 0.3118], ["O", 0.7384, 0.9936, 0.5457], ["O", 0.4614, 0.3176, 0.7158], ["O", 0.2217, 0.7729, 0.5253], ["O", 0.3375, 0.617, 0.4898], ["Al", 0.4279, 0.6005, 0.6884], ["Sc", 0.1318, 0.6482, 0.3798], ["O", 0.5999, 0.9877, 0.745], ["O", 0.041, 0.345, 0.8058], ["O", 0.2822, 0.4707, 0.6663], ["Al", 0.6567, 0.572, 0.665], ["O", 0.7217, 0.3708, 0.417], ["O", 0.4049, 0.3979, 0.4847], ["O", 0.1505, 0.5067, 0.7326], ["O", 0.4898, 0.0196, 0.5686], ["Al", 0.5744, 0.7127, 0.5896], ["O", 0.81, 0.8639, 0.8211], ["O", 0.4976, 0.4529, 0.8174], ["Sc", 0.9024, 0.8926, 0.6944], ["O", 0.8776, 0.4147, 0.4943], ["Al", 0.8475, 0.2587, 0.4807], ["O", 0.8202, 0.692, 0.6554], ["O", 0.834, 0.3281, 0.3188], ["Al", 0.0008, 0.1884, 0.6518], ["Al", 0.7673, 0.4994, 0.7528], ["Sc", 0.1478, 0.4341, 0.6071], ["O", 0.5996, 0.3571, 0.5246], ["O", 0.9721, 0.3109, 0.63], ["O", 0.3467, 0.133, 0.6531], ["O", 0.4694, 0.5811, 0.7473], ["O", 0.8237, 0.4334, 0.5904], ["O", 0.2776, 0.1094, 0.3858], ["Al", 0.3967, 0.3241, 0.8596], ["O", 0.7317, 0.8201, 0.7293], ["O", 0.296, 0.5726, 0.8182], ["O", 0.4334, 0.6406, 0.3211], ["Al", 0.7499, 0.9668, 0.6103], ["O", 0.9424, 0.5317, 0.3955], ["Sc", 0.3663, 0.5994, 0.3863], ["O", 0.4682, 0.31, 0.912], ["O", 0.2805, 0.8535, 0.6114], ["O", 0.414, 0.9294, 0.2519], ["O", 0.3985, 0.9228, 0.4759], ["Al", 0.5102, 0.3339, 0.7759], ["Al", 0.474, 0.9178, 0.6192], ["O", 0.1508, 0.9225, 0.4922], ["Al", 0.4421, 0.5559, 0.4876], ["Al", 0.0946, 0.269, 0.5013], ["O", 0.2504, 0.3542, 0.7689], ["O", 0.1689, 0.6023, 0.6347], ["Al", 0.4864, 0.9332, 0.4039], ["O", 0.9515, 0.6421, 0.4944], ["O", 0.6688, 0.5555, 0.7282], ["O", 0.8198, 0.087, 0.3339], ["O", 0.632, 0.5936, 0.3346], ["O", 0.2121, 0.051, 0.573], ["Sc", 0.3151, 0.9666, 0.5463], ["Al", 0.6444, 0.0982, 0.6941], ["O", 0.0914, 0.5383, 0.551], ["O", 0.3049, 0.4095, 0.3975], ["Al", 0.4357, 0.1744, 0.363], ["Al", 0.217, 0.6436, 0.6954], ["Al", 0.9456, 0.0018, 0.8028], ["Al", 0.2619, 0.1835, 0.6131], ["Al", 0.8255, 0.2022, 0.2883], ["O", 0.3898, 0.3066, 0.5852], ["Al", 0.8546, 0.9916, 0.5046], ["O", 0.7635, 0.6138, 0.5571], ["O", 0.4938, 0.7969, 0.5895], ["O", 0.1865, 0.3982, 0.5406], ["O", 0.1434, 0.2204, 0.6262], ["Al", 0.9418, 0.5316, 0.5451], ["Al", 0.5268, 0.0531, 0.2902], ["Al", 0.8452, 0.5164, 0.4498], ["O", 0.5582, 0.6241, 0.5341], ["O", 0.9298, 0.2357, 0.2396], ["O", 0.6807, 0.1688, 0.4893], ["Sc", 0.2517, 0.9489, 0.6719], ["O", 0.2315, 0.7369, 0.3145], ["O", 0.8665, 0.0879, 0.788], ["O", 0.5312, 0.6269, 0.4312], ["O", 0.0407, 0.8687, 0.6558], ["Al", 0.6918, 0.4491, 0.5751], ["O", 0.0095, 0.6776, 0.5924], ["Al", 0.378, 0.4901, 0.7981], ["Al", 0.4349, 0.3032, 0.526], ["O", 0.7375, 0.8167, 0.6013], ["Sc", 0.5882, 0.9945, 0.514], ["O", 0.1607, 0.8132, 0.4149], ["O", 0.663, 0.3618, 0.7821], ["O", 0.9613, 0.9629, 0.5418], ["O", 0.3873, 0.7234, 0.6966], ["Sc", 0.824, 0.3487, 0.659], ["Al", 0.5995, 0.7092, 0.3144], ["O", 0.3877, 0.1627, 0.4877], ["O", 0.0194, 0.9763, 0.7505], ["O", 0.3942, 0.7928, 0.8863], ["O", 0.3497, 0.8153, 0.7831], ["Al", 0.8418, 0.367, 0.3793], ["Al", 0.3167, 0.7509, 0.4709], ["O", 0.8512, 0.0126, 0.4375], ["Al", 0.4451, 0.8726, 0.7298], ["O", 0.8678, 0.501, 0.7027], ["O", 0.7289, 0.5736, 0.4523], ["O", 0.2511, 0.9565, 0.7454], ["Sc", 0.302, 0.261, 0.4286], ["O", 0.1541, 0.8854, 0.8262], ["O", 0.8341, 0.641, 0.7893], ["O", 0.6164, 0.4277, 0.6333], ["Sc", 0.3976, 0.7567, 0.2775], ["Sc", 0.6899, 0.839, 0.4263], ["O", 0.6277, 0.2251, 0.6671], ["Sc", 0.6979, 0.9198, 0.7836], ["Al", 0.9005, 0.1334, 0.3914], ["O", 0.2777, 0.3621, 0.8623], ["Al", 0.187, 0.3854, 0.717], ["Sc", 0.8925, 0.7875, 0.5883], ["O", 0.0905, 0.1215, 0.8282], ["H", 0.0132, 0.3054, 0.244], ["H", 0.3823, 0.9458, 0.2218], ["H", 0.2991, 0.555, 0.2305], ["H", 0.2264, 0.809, 0.3036], ["H", 0.5335, 0.2905, 0.9053], ["H", 0.1292, 0.8516, 0.8591], ["H", 0.8991, 0.6672, 0.8141], ["H", 0.4495, 0.7899, 0.9108]]}, "structure_after_r2scan": {"lattice_angstrom": [[12.271, 0.0, 0.0], [-6.135, 10.627, 0.0], [0.0, 0.0, 26.844]], "sites_fractional": [["Mo", 0.1303, 0.615, 0.0713], ["Te", 0.7995, 0.2837, 0.0045], ["Te", 0.7992, 0.283, 0.138], ["Mo", 0.299, 0.953, 0.0702], ["Te", 0.9657, 0.6165, 0.0039], ["Te", 0.9658, 0.6176, 0.1385], ["Mo", 0.131, 0.1161, 0.071], ["Te", 0.8007, 0.7845, 0.0038], ["Te", 0.8003, 0.7844, 0.1374], ["Mo", 0.2995, 0.4524, 0.0713], ["Te", 0.9659, 0.1171, 0.0034], ["Te", 0.9652, 0.1159, 0.1385], ["Mo", 0.4683, 0.7842, 0.0708], ["Te", 0.1324, 0.45, 0.004], ["Te", 0.1311, 0.4491, 0.138], ["Mo", 0.4674, 0.2858, 0.0709], ["Te", 0.1325, 0.9515, 0.0032], ["Te", 0.1329, 0.951, 0.138], ["Mo", 0.6342, 0.617, 0.0704], ["Te", 0.2984, 0.2848, 0.005], ["Te", 0.2989, 0.2843, 0.1378], ["Mo", 0.7993, 0.9513, 0.0706], ["Te", 0.4666, 0.6169, 0.0036], ["Te", 0.4696, 0.6181, 0.1376], ["Mo", 0.6326, 0.1157, 0.071], ["Te", 0.2981, 0.783, 0.0052], ["Te", 0.2992, 0.7853, 0.136], ["Mo", 0.7998, 0.4513, 0.0714], ["Te", 0.4674, 0.1187, 0.0041], ["Te", 0.4666, 0.1182, 0.1374], ["Mo", 0.9677, 0.7843, 0.0707], ["Te", 0.6348, 0.4512, 0.004], ["Te", 0.6334, 0.4516, 0.1383], ["Mo", 0.9662, 0.2824, 0.0711], ["Te", 0.6329, 0.9505, 0.0033], ["Te", 0.6332, 0.9502, 0.1384], ["O", 0.5404, 0.9585, 0.3375], ["Al", 0.9307, 0.2389, 0.7572], ["Sc", 0.2128, 0.0634, 0.7905], ["O", 0.1617, 0.1797, 0.4867], ["O", 0.4911, 0.3201, 0.3982], ["O", 0.7716, 0.8199, 0.489], ["Al", 0.1408, 0.53, 0.7976], ["Sc", 0.674, 0.6872, 0.7807], ["Al", 0.1705, 0.5221, 0.4966], ["O", 0.4911, 0.166, 0.305], ["O", 0.6537, 0.0161, 0.6413], ["O", 0.0714, 0.2217, 0.3837], ["Al", 0.5127, 0.2772, 0.6652], ["Sc", 0.9863, 0.6867, 0.6679], ["Al", 0.1217, 0.0409, 0.5213], ["O", 0.313, 0.6311, 0.2273], ["O", 0.3792, 0.2175, 0.8123], ["O", 0.874, 0.2628, 0.4142], ["Sc", 0.5916, 0.5139, 0.3969], ["Al", 0.1065, 0.7624, 0.4761], ["O", 0.4789, 0.0859, 0.4045], ["Sc", 0.289, 0.0006, 0.4339], ["O", 0.6002, 0.932, 0.4437], ["O", 0.0469, 0.253, 0.7134], ["O", 0.891, 0.0383, 0.6492], ["O", 0.555, 0.7746, 0.811], ["O", 0.1835, 0.5253, 0.3677], ["Al", 0.4036, 0.7475, 0.8268], ["Al", 0.1534, 0.2916, 0.8224], ["Al", 0.7116, 0.6619, 0.503], ["Al", 0.1708, 0.7071, 0.5849], ["O", 0.3725, 0.7775, 0.4064], ["O", 0.1177, 0.3934, 0.4551], ["O", 0.5506, 0.6268, 0.6454], ["O", 0.8142, 0.2289, 0.715], ["O", 0.6858, 0.0916, 0.2682], ["O", 0.4394, 0.9672, 0.6787], ["O", 0.1583, 0.6373, 0.4563], ["O", 0.6943, 0.85, 0.3536], ["O", 0.1103, 0.6509, 0.8037], ["O", 0.6077, 0.8279, 0.2687], ["O", 0.1559, 0.748, 0.709], ["O", 0.9363, 0.1962, 0.5078], ["Al", 0.1521, 0.3807, 0.3916], ["Sc", 0.5834, 0.2503, 0.4583], ["Al", 0.1969, 0.8065, 0.7782], ["Al", 0.6837, 0.9635, 0.3102], ["O", 0.7428, 0.0018, 0.5449], ["O", 0.4675, 0.3248, 0.7167], ["O", 0.2233, 0.7806, 0.5248], ["O", 0.3431, 0.6289, 0.4903], ["Al", 0.4338, 0.6069, 0.6892], ["Sc", 0.1356, 0.6578, 0.3784], ["O", 0.6056, 0.9955, 0.7436], ["O", 0.046, 0.3529, 0.8052], ["O", 0.2883, 0.4783, 0.6661], ["Al", 0.6617, 0.5792, 0.6652], ["O", 0.7273, 0.3766, 0.417], ["O", 0.4126, 0.4094, 0.4816], ["O", 0.1563, 0.5152, 0.7317], ["O", 0.4942, 0.0274, 0.5686], ["Al", 0.5792, 0.7204, 0.59], ["O", 0.8129, 0.8716, 0.8209], ["O", 0.5035, 0.4592, 0.8182], ["Sc", 0.9037, 0.8998, 0.6945], ["O", 0.8819, 0.4225, 0.4939], ["Al", 0.851, 0.2666, 0.4799], ["O", 0.824, 0.6997, 0.6552], ["O", 0.8357, 0.3339, 0.3187], ["Al", 0.0053, 0.1973, 0.6512], ["Al", 0.773, 0.5086, 0.753], ["Sc", 0.1539, 0.4422, 0.6066], ["O", 0.6022, 0.3643, 0.5239], ["O", 0.9768, 0.3204, 0.6297], ["O", 0.3548, 0.1448, 0.6513], ["O", 0.473, 0.586, 0.7482], ["O", 0.827, 0.4411, 0.59], ["O", 0.2834, 0.117, 0.3846], ["Al", 0.4011, 0.3296, 0.8606], ["O", 0.7341, 0.8279, 0.7295], ["O", 0.3002, 0.581, 0.8177], ["O", 0.4411, 0.6557, 0.3226], ["Al", 0.7553, 0.9759, 0.6096], ["O", 0.9464, 0.5404, 0.395], ["Sc", 0.3718, 0.6118, 0.3865], ["O", 0.4613, 0.3029, 0.913], ["O", 0.2802, 0.8615, 0.6104], ["O", 0.4236, 0.9363, 0.2505], ["O", 0.4024, 0.933, 0.4777], ["Al", 0.5162, 0.3416, 0.7768], ["Al", 0.4815, 0.9275, 0.619], ["O", 0.1548, 0.9314, 0.4919], ["Al", 0.4467, 0.5663, 0.4878], ["Al", 0.0999, 0.2786, 0.5002], ["O", 0.2547, 0.3608, 0.7683], ["O", 0.1757, 0.611, 0.6339], ["Al", 0.4946, 0.9426, 0.4013], ["O", 0.9542, 0.6495, 0.4939], ["O", 0.6749, 0.5651, 0.7284], ["O", 0.8297, 0.0954, 0.3338], ["O", 0.6332, 0.6008, 0.3359], ["O", 0.2171, 0.0609, 0.5727], ["Sc", 0.3192, 0.9741, 0.5462], ["Al", 0.6548, 0.1084, 0.6943], ["O", 0.0957, 0.5468, 0.5502], ["O", 0.3144, 0.4203, 0.3949], ["Al", 0.4414, 0.1811, 0.3615], ["Al", 0.2229, 0.6527, 0.6948], ["Al", 0.9498, 0.0089, 0.803], ["Al", 0.2684, 0.1956, 0.6119], ["Al", 0.8372, 0.2121, 0.2883], ["O", 0.3905, 0.3194, 0.5821], ["Al", 0.8588, 0.9984, 0.5042], ["O", 0.7666, 0.6209, 0.5574], ["O", 0.4987, 0.8047, 0.5902], ["O", 0.1919, 0.4081, 0.5398], ["O", 0.148, 0.2305, 0.6253], ["Al", 0.945, 0.5387, 0.5445], ["Al", 0.5373, 0.0619, 0.2878], ["Al", 0.848, 0.5238, 0.4491], ["O", 0.5628, 0.6328, 0.5342], ["O", 0.9592, 0.2544, 0.2471], ["O", 0.6842, 0.1772, 0.4881], ["Sc", 0.2553, 0.958, 0.6707], ["O", 0.2396, 0.7466, 0.3143], ["O", 0.8724, 0.0956, 0.7869], ["O", 0.5351, 0.6393, 0.4316], ["O", 0.0429, 0.8759, 0.6549], ["Al", 0.6939, 0.4554, 0.5748], ["O", 0.0123, 0.6843, 0.592], ["Al", 0.3812, 0.4948, 0.7998], ["Al", 0.4377, 0.3131, 0.5238], ["O", 0.7424, 0.8256, 0.6012], ["Sc", 0.5919, 0.0032, 0.513], ["O", 0.1644, 0.8216, 0.4149], ["O", 0.6695, 0.3698, 0.7814], ["O", 0.9663, 0.9717, 0.5416], ["O", 0.393, 0.7298, 0.6959], ["Sc", 0.8296, 0.3577, 0.6584], ["Al", 0.6054, 0.7182, 0.3138], ["O", 0.3901, 0.172, 0.486], ["O", 0.021, 0.9807, 0.7506], ["O", 0.3888, 0.8124, 0.8806], ["O", 0.3542, 0.8233, 0.7805], ["Al", 0.8472, 0.3749, 0.3788], ["Al", 0.3203, 0.7616, 0.4704], ["O", 0.8565, 0.0204, 0.4374], ["Al", 0.4512, 0.8798, 0.7282], ["O", 0.8719, 0.5103, 0.7019], ["O", 0.7299, 0.5794, 0.4521], ["O", 0.2529, 0.9658, 0.7443], ["Sc", 0.3038, 0.2674, 0.426], ["O", 0.1631, 0.894, 0.8265], ["O", 0.8398, 0.6495, 0.7897], ["O", 0.62, 0.4342, 0.6335], ["Sc", 0.4032, 0.7617, 0.2742], ["Sc", 0.695, 0.8467, 0.4256], ["O", 0.6338, 0.2324, 0.6674], ["Sc", 0.7015, 0.9286, 0.7852], ["Al", 0.9093, 0.1417, 0.3914], ["O", 0.2858, 0.3739, 0.8601], ["Al", 0.1926, 0.3935, 0.7166], ["Sc", 0.8971, 0.7957, 0.5884], ["O", 0.0958, 0.1292, 0.8275], ["H", 0.0058, 0.3409, 0.2369], ["H", 0.3991, 0.9515, 0.2183], ["H", 0.2761, 0.5421, 0.233], ["H", 0.2254, 0.8085, 0.298], ["H", 0.5067, 0.2583, 0.9099], ["H", 0.1475, 0.8639, 0.8603], ["H", 0.9018, 0.6734, 0.8156], ["H", 0.3986, 0.789, 0.9136]]}, "definitions": "The barrier for holes is the channel's valence edge less the insulator's, and that for electrons is the insulator's conduction edge less the channel's. By our own rule, the glass's valence edge passes over one filled level for every 20 anions, which in oxides usually puts it 0.2 to 0.7 eV under the highest, and with nitrogen can put it further. Its conduction edge passes over up to as many empty levels that are spread over fewer than ten atoms.", "run_times": ["r²SCAN and HSE06 on the channel in our DFT code, 2 runs (3 to 12 atoms): 17 to 235 s each on 16 vCPUs (AMD EPYC, Intel Xeon).", "melt, quench and vibrations of the glass with PET-MAD, 6 runs (115 atoms): 1,125 to 2,298 s each on 4 vCPUs (AMD EPYC, Intel Xeon).", "r²SCAN relaxation of the glass in our DFT code, 6 runs (115 atoms): 76 to 217 s each on 16 vCPUs (AMD EPYC, Intel Xeon).", "levels of the glass in our DFT code, once with HSE06 and twice with dielectric-dependent PBE0, 6 runs (115 atoms): 185 to 466 s each on 16 vCPUs (AMD EPYC, Intel Xeon).", "melt and quench of the film with PET-MAD, 16 runs (172 atoms): 2,615 to 3,579 s each on 4 vCPUs (AMD EPYC).", "relaxation of the sheet on the film with PET-MAD and D3, 16 runs (208 atoms): 387 to 1,013 s each on 4 vCPUs (AMD EPYC, Intel Xeon).", "r²SCAN+rVV10 relaxation of the stack in our DFT code, 16 runs (208 atoms): 104 to 449 s each on 16 vCPUs (AMD EPYC, Intel Xeon)."]}